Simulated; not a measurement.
{"formula": "Hf3Ru4P4", "space_group": "Immm", "property": "Bader charges", "method": {"name": "r²SCAN, with Bader's analysis of the density", "program": "our DFT code", "known_error": "In our tests on over 100 crystals, our DFT code's and VASP's mean charges of an element differed by 0.01 e in the median, and by about 0.3 e at most, in perchlorates, where our DFT code's match a calculation with all the electrons."}, "notes": ["Sites are numbered by element in the order of the structure's list, and are given only where an element's atoms differ by 0.05 e or more.", "A Bader charge is not an oxidation state: in a salt it's usually smaller, and in an alloy it also counts how the atoms share the space.", "Our own script averages the atoms' charges, and gives any maximum of the density on a bond between two like atoms of a non-metal or metalloid to those atoms.", "Electrons between the atoms, as in an electride, count as an atom's unless the density has a maximum there.", "The values leave out spin–orbit coupling."], "values": {"mean_charges_e": {"Hf": 1.72, "Ru": -0.38, "P": -0.91}, "charges_of_unlike_sites_e": {"Hf1": 1.8, "Hf2": 1.68, "P1": -1.15, "P2": -0.68}, "mean_basin_volumes_Å3": {"Hf": 12.8, "Ru": 15.4, "P": 15.6}}, "structure": {"cell": {"a": 3.785, "b": 6.847, "c": 12.557}, "sites": [["Hf", "2a", 0, 0, 0], ["Hf", "4j", 0.5, 0, 0.3814], ["Ru", "8l", 0, 0.2982, 0.3268], ["P", "4h", 0, 0.2042, 0.5], ["P", "4i", 0, 0, 0.2206]], "relaxed_in": "r²SCAN", "starting_structure": "a calculated one from the Alexandria database"}, "ground_state": {"method": "r²SCAN", "program": "our DFT code", "energy_above_hull_meV_per_atom": 66, "magnetic_order": "none"}, "run_times": {"this_property": ["Our DFT code, r²SCAN single point with Bader charges (11 atoms, 540 k-points): 1.8 min on 4 vCPUs (Intel Xeon)."]}}